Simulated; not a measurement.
{"formula": "ZnCo2O4", "space_group": "Fd-3m", "property": "relaxed structure and ground state", "method": {"name": "BLYP", "program": "dft", "in_general": "The crystal is relaxed with density functional theory in a plane-wave PAW code, using BLYP, a GGA functional, with spin. DFT starts from a learned potential's guess (PET-MAD or PET-OMat) where that lies near the starting structure, and from the starting structure too where the guess goes far. A few collinear magnetic orders are tried wherever a moment survives, and the relaxation keeps the starting symmetry unless such an order lowers it. All this is at 0 K, for perfectly ordered crystals, without zero-point energy, spin–orbit coupling, a Hubbard U or long-range dispersion forces."}, "structure": {"origin_choice": 2, "cell": {"a": 8.247}, "sites": [["Zn", "8a", 0.125, 0.125, 0.125], ["Co", "16d", 0.5, 0.5, 0.5], ["O", "32e", 0.2646, 0.2646, 0.2646]], "relaxed_in": "BLYP", "starting_structure": "a calculated one from the Materials Project", "before_relaxation": {"space_group": "Fd-3m", "origin_choice": 2, "cell": {"a": 8.067}, "sites": [["Zn", "8a", 0.125, 0.125, 0.125], ["Co", "16d", 0.5, 0.5, 0.5], ["O", "32e", 0.2641, 0.2641, 0.2641]]}}, "values": {"volume_Å3_per_atom": 10.01, "density_g_per_cm3": 5.86, "formation_energy_eV_per_atom": -1.326, "band_gap_eV": 0.87, "least_direct_gap_eV": 0.87, "magnetic_order": "none"}, "notes_on_the_results": {"notes": ["Relaxed ZnCo₂O₄: space group Fd-3m, 14 atoms in the primitive cell, 10.01 Å³ per atom, 5.86 g/cm³", "Neighbours: Zn has 4 O at 1.99 Å [ZnO₄ tetrahedron]. Co has 6 O at 1.95 Å [CoO₆ octahedron, angles 83 to 97°]. O has 3 Co at 1.95 Å and 1 Zn at 1.99 Å. The shortest Co–Co distance is 2.92 Å, Zn–Co 3.42 Å and Zn–Zn 3.57 Å.", "Formation energy: −1.326 eV per atom, from hcp Zn (space group P6_3/mmc), ferromagnetic hcp Co (space group P6_3/mmc) and O₂ molecules.", "Magnetism: no moments. No lower state came from starting with parallel or opposed spins.", "Band gap (BLYP): 0.87 eV, direct, at a point near k = (0.93, 0, 0). Here k is in the reciprocal axes of the conventional cell."]}, "run_times": {"this_calculation": ["BLYP single point, 10 runs: from 3 s (14 atoms, 5×5×5 k-mesh, light settings) to 27 s (28 atoms, 64 k-points, spin-polarised, light settings) on 4 vCPUs, summing to 86 s.", "BLYP relaxation, 2 runs (14 atoms): 4 s (4×4×4 k-mesh, 5 steps) and 4 s (5×5×5 k-mesh, 2 steps) on 4 vCPUs (AMD EPYC).", "BLYP single point with band energies, 3 runs (14 atoms, 6×6×6 k-mesh): from 4 s (bands at 17 k-points) to 5 s (bands at 49 k-points) on 4 vCPUs (AMD EPYC), summing to 13 s.", "Together these used 7.1 vCPU-minutes."]}}